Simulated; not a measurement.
{"formula": "MnNiRhSn", "space_group": "I-4m2", "property": "plasma frequency and Fermi velocity", "method": {"name": "r²SCAN", "program": "The DFT code and BoltzTraP2 26.3.1", "known_error": "In our tests on 28 metals, its plasma frequencies missed the measured ones by 13% in the median and were mostly too high, most of all in the magnets Fe and FeSn, at 1.7 and 2.6 times the measured."}, "notes": ["BoltzTraP2 interpolated the bands from 301 irreducible k-points. The sums over the Fermi surface are at 300 K, without spin–orbit coupling. The plasma frequency is Drude's, unscreened. All electrons are taken to have one mean free path λ, which isn't calculated. Correlations that make electrons heavier are left out.", "These are the figures of the magnetic order that is given, and can change much with that order.", "The remaining notes are on the crystal's structure and ground state.", "r²SCAN can give a metal moments that are too large, or that the real one lacks, and can choose the wrong order."], "structure": {"cell": {"a": 4.149, "c": 6.783}, "sites": [["Mn", "2a", 0, 0, 0], ["Ni", "2c", 0, 0.5, 0.25], ["Rh", "2d", 0, 0.5, 0.75], ["Sn", "2b", 0, 0, 0.5]], "relaxed_in": "r²SCAN", "starting_structure": "a calculated one from the Alexandria database"}, "values": {"plasma_frequency_eV": 6.05, "rms_fermi_velocity_1e5_m_per_s": 7.53, "resistivity_times_mean_free_path_1e-16_ohm_m2": 10.4, "lowest_plasma_frequency_eV": 5.18, "highest_plasma_frequency_eV": 7.48, "resistivity_times_mean_free_path_along_best_axis_1e-16_ohm_m2": 6.51, "resistivity_times_mean_free_path_along_worst_axis_1e-16_ohm_m2": 14.8, "spin_polarisation_of_current_percent": 48}, "ground_state": {"method": "r²SCAN", "program": "dft", "energy_above_hull_meV_per_atom": 37, "magnetic_order": "ferromagnetic"}, "notes_on_the_results": {"notes": ["The plasma frequency is 5.18 eV in the ab plane and 7.48 along c, with a root mean square of 6.05.", "The resistivity times λ is 14.8 × 10⁻¹⁶ Ω m² in the ab plane and 6.51 along c, with a harmonic mean of 10.4.", "The mean plasma frequency is 5.20 eV for the majority spin and 3.09 eV for the minority spin, which add in squares. In these sums the two spins have 0.21 and 0.15 states per eV and atom, with root-mean-square velocities of 8.51 and 5.93 × 10⁵ m/s. With one relaxation time, the current's spin polarisation is 48%, in favour of the majority spin."]}, "run_times": {"this_property": ["r²SCAN single point with band energies, 3 runs (4 atoms, 3,888 k-points, spin-polarised): from 14 s (bands at 126 k-points) to 20 s (bands at 320 k-points) on 16 vCPUs (AMD EPYC), summing to 50 s.", "BoltzTraP2, band interpolation and Boltzmann transport, 2 runs (4 atoms, 7 bands): 16 s (126 irreducible k-points) and 19 s (301 irreducible k-points) on 4 vCPUs (AMD EPYC).", "Together these used 16 vCPU-minutes."]}}